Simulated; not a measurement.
{"formula": "Ti4NbMn5", "space_group": "P4/mmm", "property": "optical response and colour of a metal", "method": {"name": "r²SCAN", "program": "dft", "known_error": "In our tests on 21 metals, its reflectance near 633 nm missed the measured one by 4 percentage points in the median, but by 19 to 28 in copper, TiN and AuAl₂, and in an earlier test by 38 in VN."}, "notes": ["The spectrum is that of independent particles, without local fields or spin–orbit coupling. The free electrons' damping isn't calculated, but taken as 0.1 eV. The transitions between bands are smeared by 0.1 eV, and their lifetimes, which would smooth peaks and dips, are left out.", "A reflectance is a flat surface's at normal incidence, and the colour is that of its mirror reflection in daylight. They and ε are means over polarisations. The film is free-standing and has that mean ε, and the sunlight is AM1.5G. The sphere is far smaller than the wavelength, and a value for a range is a mean over photon energy. The dip is the lowest clear local minimum from 390 to 750 nm, and its place is only rough.", "These are the figures of the magnetic order that is given, and can change much with that order. The plasma energy and colour can be far off if the moments are false.", "The lowest plasmon is taken as the first energy at which ε₁ rises through zero with an ε₂ under 2, or under 5 if that zero is sharp. The strongest peak of energy loss can lie far higher. Over 8 eV ε₁ often grazes zero, so the plasmon can be many eV wide, and another zero could have counted. Its energy hasn't been tested against measurement.", "The remaining notes are on the crystal's structure and ground state.", "r²SCAN can give a metal moments that are too large, or that the real one lacks, and can choose the wrong order."], "caution": "The crystal's structure or ground state is in some doubt; see the notes after the results.", "structure": {"cell": {"a": 3.028, "c": 15.204}, "sites": [["Ti", "2g", 0, 0, 0.1946], ["Ti", "2g", 0, 0, 0.4043], ["Nb", "1a", 0, 0, 0], ["Mn", "1d", 0.5, 0.5, 0.5], ["Mn", "2h", 0.5, 0.5, 0.1004], ["Mn", "2h", 0.5, 0.5, 0.3]], "relaxed_in": "r²SCAN", "starting_structure": "a calculated one from the Alexandria database"}, "values": {"unscreened_plasma_energy_of_free_electrons_eV": 4.15, "least_unscreened_plasma_energy_over_polarisations_eV": 2.79, "polarisation_of_plasmon_and_onset": "across c", "lowest_plasmon_eV": 15.96, "interband_onset_eV": null, "reflectance_percent": {"450 nm": 54, "550 nm": 51, "633 nm": 50, "650 nm": 50}, "permittivity_at_633_nm": {"ε1": 6.8, "ε2": 21}, "dip_in_reflectance": {"wavelength_nm": 580, "reflectance_percent": 50}, "interband_ε2": {"0.5 eV": 64, "0.75 eV": 47, "1 eV": 38, "1.25 eV": 28, "1.5 eV": 24, "2 eV": 21, "3 eV": 23, "5 eV": 12}, "colour_CIELAB": {"L*": 77, "a*": 0, "b*": -3, "C*": 3}, "sunlight_absorbed_by_an_opaque_piece_percent": 42, "daylight_through_a_10_nm_film_percent": 20, "width_of_hyperbolic_range_eV": 0.0, "absorption_of_a_small_sphere_in_water_um2_per_um3": {"400 to 700 nm": 9.9, "700 to 1350 nm": 5.2}, "mean_interband_ε2_from_800_to_2500_nm": 38}, "ground_state": {"method": "r²SCAN", "program": "dft", "energy_above_hull_meV_per_atom": 18, "magnetic_order": "ferrimagnetic", "kind_of_order_is_decided_in_this_method": false}, "notes_on_the_results": {"notes": ["The free electrons' plasma energy is 4.15 eV (4.7 across c and 2.8 along c). The plasmon is given for light polarised across c, where the crystal conducts best. That polarisation's ε₁ first rises through zero at 1.31 eV, but with an ε₂ of 24 that is too damped to count as a plasmon. The lowest zero that is sharp, or has little loss, is the plasmon at 15.96 eV.", "Up to 8 eV, the mean ε₂ of the transitions between bands has a local peak of 3.9 at 7.6 eV. For light polarised across c, the ε₂ of the transitions between bands is already over 1 at 0.3 eV, the lowest energy that is looked at, so no onset is given. A clear window, in which it stays under 1 just above the plasmon, is looked for only where the plasmon lies under 5 eV.", "At 633 nm, depending on the polarisation, it reflects 52% across c and 47% along c, a contrast of 4 points by the unrounded values.", "The absorption of a small sphere of it in water has no strong, clear peak between 0.5 and 5 eV, but rises to 35 μm² per μm³ by 5 eV. The sphere's plasmon needs ε₁ near −3.5 and a small ε₂.", "From 1.32 eV to 1.76 eV, ε₁ is negative for one polarisation and positive for another, and that is the widest of several such stretches. But to count as hyperbolic it has to be larger in size than ε₂ in both, and no such range is 0.05 eV wide. Within that stretch it comes nearest at 1.52 eV, where ε is 3.4 + 23i across c and −3.8 + 26i along c.", "The remaining notes are on the crystal's structure and ground state.", "The magnetic order is undecided, since the lowest states are too close to rank with confidence."]}, "run_times": {"this_property": ["r²SCAN single point with independent-particle optics (10 atoms, 676 k-points, 338-point k-mesh for the optics, 166 bands, k·p interpolation between the k-points, spin-polarised): 70 s on 16 vCPUs (AMD EPYC)."]}}